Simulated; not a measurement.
{"formula": "SrNiAl4", "space_group": "Pmma", "property": "orbital make-up of the electronic states", "method": {"name": "r²SCAN, with Löwdin's projections of the states", "program": "our DFT code", "known_error": "In our tests on 61 crystals, our DFT code and VASP agreed within 0.05 eV on a centre and 1 point on a share nine times in ten, but another choice of orbitals often changes a share by 10 to 60% of itself, and typically moves a centre by 0.1 eV, or by 0.3 for an early metal's d and 0.7 for a metal's p."}, "notes": ["Our DFT code projects the states on free atoms' orbitals, made orthogonal by Löwdin's method, and our own script averages over energy, so counts and shares are approximate.", "A shell's centre is the mean energy of the middle 80% of its filled states, over all its element's atoms, and its marks are the means around their 10% and 90% points. Its count includes its share of the bonds, so a formally empty shell has one too.", "Energies are from the Fermi level, and states are counted down to −12 eV, or −17 for Al 3p. A shell may have gaps between its marks, so its centre is a mean and needn't be a level. Weight in a distant band can pull a mark far out, and the centre too.", "Densities of states are of both spins, and are converged to about 5%, except beside narrow peaks and in dips. Those at the Fermi level are averaged over about 0.1 eV, so beside a steep edge they take in its tail.", "The rest of the states lies in shells that aren't named, such as most elements' outer s, or in no orbital, as between the atoms. Most metals' empty p shells aren't projected on, so their neighbours' counts and shares take in part of that weight.", "The empty d shell of Sr is projected on for the shares, and not for the counts.", "The d shell of Sr is wide enough to take in part of the neighbours' states, so its weight at the Fermi level can be too high."], "values": {"filled_shells": {"Ni 3d": {"electrons_per_atom": 8.9, "centre_eV": -2.93, "lower_mark_eV": -4.1, "upper_mark_eV": -1.8}, "Al 3p": {"electrons_per_atom": 2.4, "centre_eV": -3.56, "lower_mark_eV": -7.8, "upper_mark_eV": -1.0}}, "states_at_the_fermi_level_per_eV_per_atom": 0.27, "mean_states_per_eV_per_atom_in_ranges_from_the_fermi_level": {"−1.5 to 0 eV": 0.31, "−0.3 to 0 eV": 0.2, "0 to 0.3 eV": 0.32, "0 to 1.5 eV": 0.43}, "shares_at_the_fermi_level_percent": {"Al 3p": 43, "Sr 4d": 18, "Ni 3d": 16, "the rest": 23}, "states_at_the_fermi_level_per_eV_per_atom_of_its_element": {"Sr 4d": 0.3, "Ni 3d": 0.27, "Al 3p": 0.18}}, "structure": {"cell": {"a": 7.715, "b": 3.986, "c": 7.435}, "sites": [["Sr", "2e", 0.25, 0, 0.4075], ["Ni", "2e", 0.25, 0, 0.8336], ["Al", "2a", 0, 0, 0], ["Al", "2f", 0.25, 0.5, 0.056], ["Al", "4j", 0.0719, 0.5, 0.7368]], "relaxed_in": "r²SCAN", "starting_structure": "a calculated one from the Alexandria database"}, "ground_state": {"method": "r²SCAN", "program": "our DFT code", "energy_above_hull_meV_per_atom": 15, "magnetic_order": "none"}, "notes_on_the_results": {"notes": ["Within 1.5 eV of the Fermi level the density of states, per eV and atom and averaged over about 0.1 eV, is highest (0.57) at the lower end of that range. Within 1.5 eV of the Fermi level it is lowest (0.16) at −0.30 eV."]}, "run_times": {"this_property": ["Our DFT code, r²SCAN single point with density of states, 2 runs (12 atoms, 225 k-points, 1,377-point k-mesh for the density of states): 22 to 23 s each on 16 vCPUs (AMD EPYC).", "Of these, the runs added for the analysis of the shells (methods run: r²SCAN) used 5.9 vCPU-minutes.", "Of these, the runs added for the analysis of the Fermi level (methods run: r²SCAN) used 6.1 vCPU-minutes.", "A calculation may also rest on runs that weren't added for it."]}}